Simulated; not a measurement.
{"material": "amorphous Al₀.₈Si₀.₂O₀.₉₇N₀.₄₂ on 4H-SiC", "family": "amorphous insulators on GaN and silicon carbide", "design": {"channel": "4H-SiC", "host": "Al", "guest": "Si", "share": 0.2, "nitrogen": 0.3}, "what": "band alignment of amorphous Al₀.₈Si₀.₂O₀.₉₇N₀.₄₂ on 4H-SiC(0001)", "method": "The line-up is the mean of 10 stacks in r²SCAN, and the insulator's edges are the median of 6 vibrating cells in dielectric-dependent PBE0. All were quenched with the learned potential PET-MAD. The channel's edges are HSE06's, with spin–orbit coupling. The code is our DFT code, but for the channel's lattice and spin–orbit shift and the permittivity, which are VASP's. The interfaces are abrupt, with no interlayer. A stack has a gap if r²SCAN gives it over 0.3 eV at its one k-point. The others are averaged in, and the barriers are unsound if they are the majority. VASP is version 6.6.1, in our patched build r9 for the channel, and our patched build r10 for the permittivity. Stacks and cells of the glass are tested by their structures, with limits of our own, and those that fail are left out of the means. A stack fails if no chain of bonds leads through its insulator, if it holds a molecule of N₂, or if it partly crystallised. A cell of the glass fails for either of the last two reasons, and also counts as partly crystallised if neighbouring cations' bond-order vectors q₆ overlap by over 0.5 on average. One with a bond between two anions is also run in r²SCAN on 2×2×2 k-points, and fails unless it has a gap of at least 0.5 eV there. Any that fail several tests are counted under only one. The method's own check against measurements was made without these tests. PET-MAD gives forces in two ways, as the gradient of its energy and by a quicker direct prediction, which needn't agree with it. The glass alone was quenched with the gradient. The stacks, and the glasses in the method's own check against measurements, were quenched with the direct forces. On average, the middles of the stacks' films are 95% as dense as the glass. The optical permittivity is from r²SCAN in VASP.", "check_against_measurements": {"summary": "Barriers for holes were compared with 18 photoemission values from three groups, mostly of simple oxides on GaN. A change of insulator within one group's values was 0.63 eV off, against 1.03 eV for predicting no change, but among the metal oxides alone it was hardly better than predicting no change. Barriers for electrons failed the same check (1.6 eV off, no better than no change), and oxynitrides, the interface's own dipole and the other properties are unchecked.", "properties": {"barrier for holes": {"bar": "missed, with an error in a change of 0.63 eV, where 0.5 was allowed and predicting no change gives 1.03", "least_change_taken_as_resolved": "0.65 eV"}}, "failed": {"barrier for electrons": "an error in a change of 1.63 eV, against a bar of 0.50 and 1.60 for predicting no change"}}, "known_limit": "Against 12 measured cases on GaN and SiC, ten of this method's conduction edges were within about 0.8 eV, as often high as low. MgO's was about 3 eV too low, and that of an oxide of Al and Ti 1.5 eV too high. So a change in the barrier for electrons between insulators was no better than predicting none.", "caveats": ["By our own rule, a cell is partly crystallised if its cations' strongest Bragg peak is over half a perfect crystal's. Glassy ones have 0.15 to 0.4 of it, and some lie between.", "The hybrid's gaps of these glasses can miss those of real films by about 2 eV either way. Silica's is 9.9 eV against a measured 8.9 (Afanas'ev and Stesmans, 2000), and MgO's barriers on GaN are 2.3 eV for holes and 0.1 for electrons, against a measured 1.2 and 2.8 (Supardan and colleagues, 2019)."], "against_photoemission": "This very pair wasn't compared. In the check's Al₂O₃ on 4H-SiC, the insulator's conduction edge over the channel's valence edge is 0.82 eV below one group's measured value, and the barrier for holes is 0.71 eV above one group's measured value. Nitrogen moves the valence edge, and this design may miss by another amount.", "percent_of_stacks_with_a_gap": 100.0, "channel_gap_ev": 3.137, "values": {"electron_barrier_ev": 1.297, "hole_barrier_ev": 1.304, "insulator_gap_ev": 5.738, "density_g_cm3": 2.935, "optical_permittivity": 3.067}, "standard_errors_of_sampling": {"electron_barrier_ev": 0.148, "hole_barrier_ev": 0.174, "insulator_gap_ev": 0.104, "density_g_cm3": 0.047, "optical_permittivity": 0.038}, "tests_of_the_structures": {"stacks": {"calculated": 10, "passed": 10}, "cells_of_the_glass": {"calculated": 6, "passed": 6}}, "definitions": "The barrier for holes is the channel's valence edge less the insulator's, and that for electrons is the insulator's conduction edge less the channel's. By our own rule, the glass's valence edge passes over one filled level for every 20 anions, which in oxides usually puts it 0.2 to 0.7 eV under the highest, and with nitrogen can put it further. Its conduction edge passes over up to as many empty levels that are spread over fewer than ten atoms.", "run_times": ["r²SCAN and HSE06 on the channel's crystal in our DFT code (8 atoms): 8 s on 16 vCPUs (Intel Xeon).", "melt and quench of the insulator on the channel with PET-MAD, 10 runs (298 atoms): 850 to 2,720 s each on 16 vCPUs (AMD EPYC, Intel Xeon).", "r²SCAN relaxation of the stack in our DFT code, 10 runs (394 atoms): 168 to 288 s each on 16 vCPUs (Intel Xeon).", "melt, quench and vibrations of the glass with PET-MAD, on its energy's gradient, 6 runs (127 atoms): 3,241 to 4,919 s each on 4 vCPUs (AMD EPYC, Intel Xeon).", "r²SCAN relaxation of the glass in our DFT code, 6 runs (127 atoms): 77 to 167 s each on 16 vCPUs (AMD EPYC).", "levels of the glass in our DFT code, once with HSE06 and twice with dielectric-dependent PBE0, 6 runs (127 atoms): 122 to 222 s each on 16 vCPUs (AMD EPYC, Intel Xeon)."]}